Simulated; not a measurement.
{"formula": "Nb2Ru3Al", "space_group": "Cmmm", "property": "orbital make-up of the electronic states", "method": {"name": "r²SCAN, with Löwdin's projections of the states", "program": "our DFT code", "known_error": "In our tests on 61 crystals, our DFT code and VASP agreed within 0.05 eV on a centre and 1 point on a share nine times in ten, but another choice of orbitals often changes a share by 10 to 60% of itself, and typically moves a centre by 0.1 eV, or by 0.3 for an early metal's d and 0.7 for a metal's p."}, "notes": ["Our DFT code projects the states on free atoms' orbitals, made orthogonal by Löwdin's method, and our own script averages over energy, so counts and shares are approximate.", "A shell's centre is the mean energy of the middle 80% of its filled states, over all its element's atoms, and its marks are the means around their 10% and 90% points. Its count includes its share of the bonds, so a formally empty shell has one too.", "Energies are from the Fermi level, and states are counted down to −12 eV, or −17 for Nb 4d and Al 3p. A shell may have gaps between its marks, so its centre is a mean and needn't be a level. Weight in a distant band can pull a mark far out, and the centre too.", "Densities of states are of both spins, and are converged to about 5%, except beside narrow peaks and in dips. Those at the Fermi level are averaged over about 0.1 eV, so beside a steep edge they take in its tail.", "The rest of the states lies in shells that aren't named, such as most elements' outer s, or in no orbital, as between the atoms. Most metals' empty p shells aren't projected on, so their neighbours' counts and shares take in part of that weight."], "values": {"filled_shells": {"Nb 4d": {"electrons_per_atom": 4.0, "centre_eV": -3.7, "lower_mark_eV": -5.6, "upper_mark_eV": -1.1}, "Ru 4d": {"electrons_per_atom": 7.3, "centre_eV": -3.43, "lower_mark_eV": -5.3, "upper_mark_eV": -1.6}, "Al 3p": {"electrons_per_atom": 2.2, "centre_eV": -4.08, "lower_mark_eV": -6.5, "upper_mark_eV": -1.4}}, "states_at_the_fermi_level_per_eV_per_atom": 0.51, "mean_states_per_eV_per_atom_in_ranges_from_the_fermi_level": {"−1.5 to 0 eV": 0.37, "−0.3 to 0 eV": 0.35, "0 to 0.3 eV": 0.83, "0 to 1.5 eV": 1.2}, "shares_at_the_fermi_level_percent": {"Nb 4d": 52, "Ru 4d": 44, "Al 3p": 1, "the rest": 4}, "states_at_the_fermi_level_per_eV_per_atom_of_its_element": {"Nb 4d": 0.78, "Ru 4d": 0.44, "Al 3p": 0.036}}, "structure": {"cell": {"a": 4.365, "b": 13.218, "c": 3.11}, "sites": [["Nb", "4i", 0, 0.3364, 0], ["Ru", "2c", 0.5, 0, 0.5], ["Ru", "4j", 0, 0.1635, 0.5], ["Al", "2a", 0, 0, 0]], "relaxed_in": "r²SCAN", "starting_structure": "a calculated one from the Alexandria database"}, "ground_state": {"method": "r²SCAN", "program": "our DFT code", "energy_above_hull_meV_per_atom": 86, "magnetic_order": "none"}, "notes_on_the_results": {"notes": ["Within 1.5 eV of the Fermi level the density of states, per eV and atom and averaged over about 0.1 eV, is highest (1.53) at +0.50 eV. Within 1.5 eV of the Fermi level it is lowest (0.21) at −0.55 eV."]}, "run_times": {"this_property": ["Our DFT code, r²SCAN single point with density of states (6 atoms, 891 k-points, 5,376-point k-mesh for the density of states): 38 s on 16 vCPUs (Intel Xeon)."]}}